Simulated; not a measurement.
{"formula": "BaCa2SbP", "space_group": "P4mm", "property": "band gap", "method": {"name": "HSE06, without phonons or spin–orbit coupling, but for the values that name the coupling", "program": "dft", "known_error": "In our tests on 150 semiconductors to which it gave 1 to 4 eV, HSE06 missed the measured gap by 0.3 eV on average, and was up to about 1 eV too narrow in ionic ones."}, "notes": ["The change that spin–orbit coupling makes to the gap is from HSE06 made self-consistent with it.", "In our tests on 16 gaps under 4 eV, HSE06 with the coupling was 0.2 eV narrower than measured on average, and it can be 1 eV narrower in an ionic crystal."], "values": {"band_gap_eV": 2.18, "gap_type": "indirect", "valence_top_at": "R", "conduction_bottom_at": "Γ", "least_direct_gap_eV": 2.29, "least_direct_gap_at": "Γ", "band_gap_with_spin_orbit_eV": 2.06, "least_direct_gap_with_spin_orbit_eV": 2.13}, "structure": {"cell": {"a": 5.225, "c": 6.904}, "sites": [["Ba", "1a", 0, 0, 0], ["Ca", "2c", 0.5, 0, 0.4336], ["Sb", "1b", 0.5, 0.5, 0.1533], ["P", "1a", 0, 0, 0.5569]], "relaxed_in": "r²SCAN+rVV10", "starting_structure": "a calculated one from the Alexandria database"}, "ground_state": {"method": "r²SCAN+rVV10", "program": "dft", "energy_above_hull_meV_per_atom": 89, "band_gap_eV": 1.87, "band_gap_with_spin_orbit_eV": 1.78, "magnetic_order": "none"}, "run_times": {"this_property": ["HSE06 single point with band energies (5 atoms, 54 k-points, bands at 6 k-points): 12 s on 16 vCPUs (AMD EPYC).", "HSE06 single point (5 atoms, 32 k-points): 16 s on 16 vCPUs (Intel Xeon).", "HSE06+SOC single point (5 atoms, 32 k-points): 28 s on 16 vCPUs (AMD EPYC).", "Together these used 15 vCPU-minutes."]}}